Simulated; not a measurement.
{"formula": "La2CoIr4P3", "space_group": "P-4m2", "property": "plasma frequency and Fermi velocity", "method": {"name": "r²SCAN", "program": "The DFT code and BoltzTraP2 26.3.1", "known_error": "In our tests on 28 metals, its plasma frequencies missed the measured ones by 13% in the median and were mostly too high, most of all in the magnets Fe and FeSn, at 1.7 and 2.6 times the measured."}, "notes": ["BoltzTraP2 interpolated the bands from 312 irreducible k-points. The sums over the Fermi surface are at 300 K, without spin–orbit coupling. The plasma frequency is Drude's, unscreened. All electrons are taken to have one mean free path λ, which isn't calculated. Correlations that make electrons heavier are left out.", "These are the figures of the magnetic order that is given, and can change much with that order.", "The remaining notes are on the crystal's structure and ground state.", "r²SCAN puts the magnetic metals Cr, Fe and Co too low in energy beside many of their compounds, so one that has been made can seem unstable, most of all where that element is among its competing phases.", "r²SCAN can give a metal moments that are too large, or that the real one lacks, and can choose the wrong order."], "caution": "The crystal's structure or ground state is in some doubt; see the notes after the results.", "structure": {"cell": {"a": 4.135, "c": 9.929}, "sites": [["La", "2g", 0, 0.5, 0.2455], ["Co", "1a", 0, 0, 0], ["Ir", "1c", 0.5, 0.5, 0.5], ["Ir", "1d", 0, 0, 0.5], ["Ir", "2g", 0, 0.5, 0.8739], ["P", "1b", 0.5, 0.5, 0], ["P", "2g", 0, 0.5, 0.6362]], "relaxed_in": "r²SCAN", "starting_structure": "a calculated one from the Alexandria database"}, "values": {"plasma_frequency_eV": 2.47, "rms_fermi_velocity_1e5_m_per_s": 2.94, "resistivity_times_mean_free_path_1e-16_ohm_m2": 27.4, "lowest_plasma_frequency_eV": 1.4, "highest_plasma_frequency_eV": 2.86, "resistivity_times_mean_free_path_along_best_axis_1e-16_ohm_m2": 21.2, "resistivity_times_mean_free_path_along_worst_axis_1e-16_ohm_m2": 64.6, "spin_polarisation_of_current_percent": 35}, "ground_state": {"method": "r²SCAN", "program": "dft", "energy_above_hull_meV_per_atom": 65, "magnetic_order": "ferromagnetic", "kind_of_order_is_decided_in_this_method": false}, "notes_on_the_results": {"notes": ["The plasma frequency is 2.86 eV in the ab plane and 1.40 along c, with a root mean square of 2.47.", "The resistivity times λ is 21.2 × 10⁻¹⁶ Ω m² in the ab plane and 64.6 along c, with a harmonic mean of 27.4.", "The mean plasma frequency is 2.03 eV for the majority spin and 1.41 eV for the minority spin, which add in squares. In these sums the two spins have 0.17 and 0.29 states per eV and atom, with root-mean-square velocities of 3.95 and 2.13 × 10⁵ m/s. With one relaxation time, the current's spin polarisation is 35%, in favour of the majority spin.", "The remaining notes are on the crystal's structure and ground state.", "The magnetic order is undecided, since the lowest states are too close to rank with confidence."]}, "run_times": {"this_property": ["r²SCAN single point with band energies, 5 runs (10 atoms, 576 k-points, spin-polarised): from 27 s (bands at 56 k-points) to 79 s (bands at 312 k-points) on 16 vCPUs, summing to 4.7 min.", "BoltzTraP2, band interpolation and Boltzmann transport, 3 runs (10 atoms, 15 bands): from 3 s (56 irreducible k-points) to 5 s (312 irreducible k-points) on 4 vCPUs (Intel Xeon), summing to 11 s.", "Together these used 76 vCPU-minutes."]}}